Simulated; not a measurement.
{"formula": "Na3SrEu2Sb3", "space_group": "Amm2", "property": "electric field gradients and quadrupole couplings", "method": {"name": "r²SCAN+rVV10", "program": "dft", "known_error": "In our tests on 74 crystals, none a known magnet or with a U, 83 quadrupole couplings lay typically 10% from the measured ones, but small ones can be far off, and in four salts with nearly degenerate d orbitals Fe's Mössbauer splittings were mostly 1.6 to 3 times too large."}, "notes": ["The gradients are for atoms at rest. Vzz is the tensor's principal value of largest size. A coupling is the size of eQVzz/h, for the isotope's tabulated quadrupole moment Q (Stone, IAEA, INDC(NDS)-0833, 2021). A site's number counts its element's sites in the structure's order.", "Spin–orbit coupling is left out, which can move the gradients at and beside Eu and Sb. In our tests it moved some heavy elements' by next to nothing, and Bi's in Bi₂Se₃ by over half.", "We haven't compared a gradient at Eu with measurement, so the known error doesn't cover it.", "The gradients are those of the magnetic state, whose order, uneven filling of the orbitals or slight distortion can give a site a gradient or an asymmetry that the structure's symmetry forbids. Where it makes a site's atoms differ, the largest is given. An NQR line leaves out the hyperfine field of that order, which would split it.", "The remaining notes are on the crystal's structure and ground state.", "r²SCAN can make the volume of a compound of divalent Eu 5% too small."], "caution": "Some of these results are doubtful; see the notes after them.", "values": {"sites": {"Na1": {"Vzz_1e21_V_per_m2": -0.25, "asymmetry": 0.89, "isotope": "23Na", "quadrupole_coupling_size_MHz": 0.618, "highest_NQR_line_MHz": 0.348}, "Na2": {"Vzz_1e21_V_per_m2": -0.39, "asymmetry": 0.51, "isotope": "23Na", "quadrupole_coupling_size_MHz": 0.982, "highest_NQR_line_MHz": 0.512}, "Sr": {"Vzz_1e21_V_per_m2": 4.82, "asymmetry": 0.22, "isotope": "87Sr", "quadrupole_coupling_size_MHz": 35.6, "highest_NQR_line_MHz": 5.91}, "Eu": {"Vzz_1e21_V_per_m2": 10.2, "asymmetry": 0.05, "isotope": "151Eu", "quadrupole_coupling_size_MHz": 223, "highest_NQR_line_MHz": 66.9}, "Sb1": {"Vzz_1e21_V_per_m2": -8.41, "asymmetry": 0.22, "Vzz_axis": "along a", "isotope": "121Sb", "quadrupole_coupling_size_MHz": 110, "highest_NQR_line_MHz": 32.8}, "Sb2": {"Vzz_1e21_V_per_m2": 1.04, "asymmetry": 0.4, "Vzz_axis": "towards a neighbouring Na", "isotope": "121Sb", "quadrupole_coupling_size_MHz": 13.6, "highest_NQR_line_MHz": 3.96}}}, "structure": {"cell": {"a": 4.808, "b": 14.127, "c": 8.09}, "sites": [["Na", "2a", 0, 0, 0], ["Na", "4d", 0, 0.1207, 0.3628], ["Sr", "2b", 0.5, 0, 0.6631], ["Eu", "4e", 0.5, 0.2088, 0.0351], ["Sb", "2b", 0.5, 0, 0.2379], ["Sb", "4d", 0, 0.1687, 0.744]], "relaxed_in": "r²SCAN+rVV10", "starting_structure": "a calculated one from the Open Quantum Materials Database"}, "ground_state": {"method": "r²SCAN+rVV10", "program": "dft", "energy_above_hull_meV_per_atom": 1, "magnetic_order": "ferromagnetic", "kind_of_order_is_decided_in_this_method": false}, "notes_on_the_results": {"notes": ["By Löwdin's projections, Sb1's p orbital along the axis of Vzz holds 1.55 electrons, and the two across it 1.43 each on average; Sb2's p orbital along the axis of Vzz holds 1.41 electrons, and the two across it 1.39 each on average. These counts move charge from anions to cations, so they compare only between sites with like neighbours, and to about 0.03 electron. In our tests an imbalance of under 0.2 electron followed the gradient poorly.", "At Na1, Na2, Sr and Eu, a coarser mesh of k-points may change the gradient by up to a quarter, or by 0.04 × 10²¹ V/m² where it is small.", "Where the asymmetry is near 1, Vzz's sign and axis say little.", "The remaining notes are on the crystal's structure and ground state.", "The magnetic order is undecided, since the lowest states are too close to rank with confidence.", "r²SCAN puts europium's filled 4f states too high, which often closes a gap, and then makes its magnetic order unreliable. In that functional the crystal's electrons nearly fill whole bands, so the real one may well be a semiconductor.", "Spin–orbit coupling takes the ground state's density of states at the Fermi level from 0.01 to 0.08 per eV per atom.", "r²SCAN+rVV10 can choose the wrong magnetic order in a metal."]}, "run_times": {"this_property": ["r²SCAN+rVV10 single point with electric field gradients, 2 runs (9 atoms, spin-polarised): 65 s (704 k-points) and 3.8 min (1,440 k-points) on 16 vCPUs.", "r²SCAN+rVV10 single point (9 atoms, 324 k-points, spin-polarised): 1.8 min on 16 vCPUs (Intel Xeon).", "Together these used 1.8 vCPU-hours."]}}